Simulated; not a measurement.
{"formula": "Re4Si7", "space_group": "Cm", "property": "relaxed structure and ground state", "method": {"name": "rVV10", "program": "VASP 6.6.1", "in_general": "The crystal is relaxed with density functional theory in VASP, a plane-wave PAW code, using rVV10, a nonlocal van der Waals functional, with spin. DFT starts from a learned potential's guess (PET-MAD or PET-OMat) where that lies near the starting structure, and from the starting structure too where the guess goes far. A few collinear magnetic orders are tried wherever a moment survives, and the relaxation keeps the starting symmetry unless such an order lowers it. All this is at 0 K, for perfectly ordered crystals, without zero-point energy, spin–orbit coupling or a Hubbard U. VASP gives the energies, forces and stresses, and our own optimiser moves the atoms and the cell, with the stress corrected for the finite cutoff.", "caveats": ["The semiconductor called ReSi₂ lacks an eighth of that Si. This is Re₄Si₇, with those vacancies ordered."]}, "values": {"volume_Å3_per_atom": 14.19, "density_g_per_cm3": 10.02, "formation_energy_eV_per_atom": -0.268, "band_gap_eV": 0.0, "magnetic_order": "none"}, "structure": {"cell": {"a": 23.425, "b": 3.18, "c": 8.391, "beta": 92.79}, "sites": [["Re", "2a", 0, 0, 0], ["Re", "2a", 0.1162, 0, 0.8594], ["Re", "2a", 0.2455, 0, 0.7405], ["Re", "2a", 0.3712, 0, 0.608], ["Re", "2a", 0.4971, 0, 0.478], ["Re", "2a", 0.6223, 0, 0.369], ["Re", "2a", 0.7461, 0, 0.257], ["Re", "2a", 0.8707, 0, 0.1142], ["Si", "2a", 0.0382, 0, 0.2838], ["Si", "2a", 0.0775, 0, 0.5751], ["Si", "2a", 0.1732, 0, 0.1279], ["Si", "2a", 0.2035, 0, 0.4509], ["Si", "2a", 0.3288, 0, 0.3137], ["Si", "2a", 0.3416, 0, 0.8928], ["Si", "2a", 0.4529, 0, 0.1861], ["Si", "2a", 0.5298, 0, 0.7788], ["Si", "2a", 0.5825, 0, 0.0734], ["Si", "2a", 0.6633, 0, 0.6761], ["Si", "2a", 0.7604, 0, 0.9708], ["Si", "2a", 0.7896, 0, 0.5456], ["Si", "2a", 0.9156, 0, 0.4154], ["Si", "2a", 0.9226, 0, 0.7976]], "relaxed_in": "rVV10", "starting_structure": "a calculated one from the Materials Project", "before_relaxation": {"space_group": "Cm", "cell": {"a": 23.299, "b": 3.159, "c": 8.344, "beta": 92.85}, "sites": [["Re", "2a", 0, 0, 0], ["Re", "2a", 0.1162, 0, 0.8603], ["Re", "2a", 0.2461, 0, 0.7404], ["Re", "2a", 0.3714, 0, 0.6063], ["Re", "2a", 0.4967, 0, 0.479], ["Re", "2a", 0.6219, 0, 0.3702], ["Re", "2a", 0.746, 0, 0.2569], ["Re", "2a", 0.8705, 0, 0.114], ["Si", "2a", 0.0378, 0, 0.2848], ["Si", "2a", 0.0777, 0, 0.5751], ["Si", "2a", 0.1742, 0, 0.1253], ["Si", "2a", 0.2032, 0, 0.4507], ["Si", "2a", 0.3285, 0, 0.3119], ["Si", "2a", 0.3433, 0, 0.8905], ["Si", "2a", 0.4525, 0, 0.1844], ["Si", "2a", 0.5306, 0, 0.7798], ["Si", "2a", 0.5824, 0, 0.0745], ["Si", "2a", 0.6639, 0, 0.6784], ["Si", "2a", 0.7619, 0, 0.9712], ["Si", "2a", 0.7896, 0, 0.5455], ["Si", "2a", 0.9153, 0, 0.4139], ["Si", "2a", 0.9261, 0, 0.7871]]}}, "notes_on_the_results": {"notes": ["Relaxed Re₄Si₇: space group Cm, 22 atoms in the primitive cell, 14.19 Å³ per atom, 10.02 g/cm³", "Neighbours: Re1, Re3, Re4, Re5 and Re7 have 8 Si at 2.42 to 2.62 Å and 4 Re at 3.02 to 3.23 Å. Re2 has 8 Si at 2.51 to 2.64 Å and 4 Re (1 at 3.02, 2 at 3.18 and 1 at 3.23 Å). Re6 has 10 Si at 2.55 to 2.88 Å and 4 Re (1 at 3.09, 1 at 3.11 and 2 at 3.18 Å). Re8 has 9 Si at 2.51 to 2.97 Å and 4 Re (2 at 3.18, 1 at 3.21 and 1 at 3.22 Å). Si1, Si4 and Si9 have 5 Re at 2.50 to 2.61 Å and 5 Si at 2.57 to 2.77 Å. Si2 has 5 Re (1 at 2.51, 2 at 2.57 and 2 at 2.61 Å) and 5 Si (1 at 2.57, 2 at 2.62 and 2 at 2.67 Å). Si3 has 5 Re (2 at 2.54, 1 at 2.56 and 2 at 2.88 Å) and 5 Si (2 at 2.68, 1 at 2.77 and 2 at 2.95 Å). Si5, Si7, Si10, Si12 and Si13 have 5 Re at 2.51 to 2.71 Å and 4 Si at 2.65 to 2.71 Å. Si6 has 4 Re (2 at 2.51, 1 at 2.52 and 1 at 2.53 Å) and 4 Si (2 at 2.59 and 2 at 2.63 Å). Si8 has 5 Re (2 at 2.57, 1 at 2.60 and 2 at 2.64 Å) and 3 Si (2 at 2.62 and 1 at 2.71 Å). Si11 has 4 Re (1 at 2.44, 2 at 2.51 and 1 at 2.80 Å) and 4 Si (2 at 2.59 and 2 at 2.95 Å). Si14 has 4 Re (1 at 2.42, 2 at 2.51 and 1 at 2.97 Å) and 2 Si at 2.63 Å.", "Formation energy: −0.268 eV per atom, from hcp Re (space group P6_3/mmc) and Si (space group Fd-3m).", "Magnetism: no moments. No lower state came from starting with parallel spins.", "Band gap (rVV10): none, as the valence and conduction bands overlap, by at least 0.21 eV. The density of states at the Fermi level, averaged over about 0.1 eV, is 0.07 per eV per atom."]}, "run_times": {"this_calculation": ["The learned potential PET-MAD, first guess at the structure, which DFT may not use (22 atoms): 14 s on 4 vCPUs (AMD EPYC).", "VASP, rVV10 single point, 4 runs (22 atoms): from 89 s (80 k-points, light settings) to 3.9 min (225 k-points) on 32 vCPUs, summing to 9.9 min.", "The learned potential PET-OMat, finite-difference Hessian to precondition DFT's relaxation (22 atoms): 12 s on 4 vCPUs (AMD EPYC).", "VASP, rVV10 relaxation (22 atoms, 60 k-points, 4 steps): 5.4 min on 32 vCPUs (Intel Xeon).", "VASP, rVV10 single point with band energies (22 atoms, 144 k-points, bands at 574 k-points): 21 min on 32 vCPUs (Intel Xeon).", "Together these used 19 vCPU-hours."]}}